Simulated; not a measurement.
{"material": "CuPd(110) on LaOBr(001) (matlockite structure)", "family": "metal films on oxides and halides", "design": {"metal": "CuPd(110)", "substrate": "LaOBr(001)"}, "interface": "CuPd(110) on LaOBr(001) (matlockite structure)", "metal_structure": "caesium chloride", "model": "A clean film on a clean face, at 0 K. It is strained to a common cell with at least six of its atoms to a layer, and never to a smaller one or a multiple of that, even where the two lattices match, so it usually meets the face at many different sites. The work of adhesion is the work to part them, or twice the metal's surface energy if that is less. The contact angle follows from it by the Young–Dupré equation.", "method": "r²SCAN+rVV10 with PAW at 450 eV, in the DFT code. The learned potential PET-MAD searched for the face's reconstruction and the film's placing, and DFT relaxed the lowest that it found, with the ceramic's lower half held and the film's outer layers rigid. There is no dipole correction. Each material's crystal and surface energy, and an insulator's band edges, were calculated once beforehand, and aren't among this design's timed runs.", "check_against_measurements": {"summary": "The work of adhesion was compared with published wetting, mostly read at second hand (Harding 1970, Ogino 1973, Li 1992, Gladkikh 2015, and others). Nearly all is of liquid drops, whose works were divided by 0.78, the median ratio of the liquids' measured tensions to the calculated surface energies. On 46 pairs, changes were 0.73 J/m² off, against 0.84 for predicting none, but changes of substrate alone were no better than predicting none, and Fe, Co and Ni on silica came out about 1 J/m² too low. So the least change is supported only for a change of metal. A single contact angle, fitted to all pairs, does better, at 0.60. Pairs that reacted in the laboratory were left out, though some are allowed here, such as Ti on MgO. The angle was not scored, and the height and the barrier are unchecked. Three pairs that were found later, on Y₂O₃ and BaTiO₃, were missed by 0.4 to 0.6 J/m², and leave those figures nearly as they are. Only 16 of the listed crystals were compared, so the rest are unchecked, as are films of Sb, Bi and compounds.", "properties": {"work of adhesion": {"bar": "missed, with an error in a change of 0.73 J/m² where at most 0.45 was allowed, and 73% of signs right where 80% were needed", "least_change_taken_as_resolved": "0.8 J/m²"}}, "failed": {"a work of adhesion's change between two substrates": "an error in a change of 0.68 J/m², against a bar of 0.45 and 0.60 for predicting no change"}}, "warnings": ["The film is perfectly ordered, and none of its elements is let gather at a face. Its contact angle is only formal."], "work_of_adhesion_J_per_m2": 0.6, "work_to_part_J_per_m2": 0.6, "work_to_part_before_sides_relax_J_per_m2": 0.62, "work_to_part_by_PET_MAD_J_per_m2": 0.31, "given_back_as_sides_relax_J_per_m2": {"film": 0.0, "ceramic": 0.01}, "contact_angle_degrees": 134, "metal_surface_energy_J_per_m2": 1.95, "ceramic_surface_energy_mean_of_both_faces_J_per_m2": 0.23, "first_layer_above_highest_ceramic_atom_angstrom": 2.51, "first_layer_to_nearest_ceramic_atom": {"Cu–Br": {"least_angstrom": 2.6, "mean_angstrom": 3.01, "film_atoms": 4, "film_atoms_near_the_least": 2, "near_means_within_angstrom": 0.35}, "Cu–La": {"least_angstrom": 4.12, "mean_angstrom": 4.36, "film_atoms": 4, "film_atoms_near_the_least": 2, "near_means_within_angstrom": 0.35}, "Cu–O": {"least_angstrom": 5.45, "mean_angstrom": 5.49, "film_atoms": 4, "film_atoms_near_the_least": 4, "near_means_within_angstrom": 0.35}, "Pd–Br": {"least_angstrom": 2.87, "mean_angstrom": 3.05, "film_atoms": 4, "film_atoms_near_the_least": 4, "near_means_within_angstrom": 0.35}, "Pd–La": {"least_angstrom": 4.26, "mean_angstrom": 4.39, "film_atoms": 4, "film_atoms_near_the_least": 4, "near_means_within_angstrom": 0.35}, "Pd–O": {"least_angstrom": 5.25, "mean_angstrom": 5.31, "film_atoms": 4, "film_atoms_near_the_least": 4, "near_means_within_angstrom": 0.35}}, "in_the_top_angstrom_of_a_cell_of_the_bare_face": "1 Br", "area_angstrom2": 51.5, "film_principal_strains": [0.0478, -0.0122], "angle_as_laid_between_film_shortest_in_plane_bond_and_face_shortest_repeat_degrees": 11.3, "k_mesh": [5, 3, 1], "electron_barrier_with_HSE06_edges_eV": 1.64, "ceramic_HSE06_gap_on_its_mesh_eV": 5.18, "barrier_range_over_the_middle_atoms_eV": 0.15, "barrier_definition": "The bulk's HSE06 conduction edge, lined up on the electrostatic potential at the slab's middle atoms, less the slab's r²SCAN+rVV10 Fermi level. The range is the span of those atoms' line-ups. That span is between single sites of a thin, relaxed slab, and isn't the mean's error. In 173 test designs the innermost atoms alone moved the mean by at most about 0.25 eV.", "bulk_HSE06_and_r2SCAN_edges_seconds_on_16_CPUs": 27, "crystals": ["LaOBr is indexed in P4/nmm, with a = 4.143 Å, c = 7.410 Å, as DFT relaxed it. It started from the Crystallography Open Database's entry 1530049, which PET-MAD relaxed first.", "CuPd is indexed in Pm-3m, with a = 2.966 Å, as DFT relaxed it. It started from the Crystallography Open Database's entry 9008813, which PET-MAD relaxed first."], "structure_relaxed_by_PET_MAD": {"cell_angstrom": [[4.143, 4.143, 0.0], [-8.287, 4.143, 0.0], [0.0, 0.0, 32.885]], "elements": ["Br", "Br", "Br", "La", "La", "La", "O", "O", "O", "O", "O", "O", "La", "La", "La", "Br", "Br", "Br", "Br", "Br", "Br", "La", "La", "La", "O", "O", "O", "O", "O", "O", "La", "La", "La", "Br", "Br", "Br", "Pd", "Pd", "Pd", "Pd", "Cu", "Cu", "Cu", "Cu", "Pd", "Pd", "Pd", "Pd", "Cu", "Cu", "Cu", "Cu", "Pd", "Pd", "Pd", "Pd", "Cu", "Cu", "Cu", "Cu", "Pd", "Pd", "Pd", "Pd", "Cu", "Cu", "Cu", "Cu"], "positions_angstrom": [[-2.073, 4.141, 5.5], [-6.217, 4.141, 5.5], [2.07, 4.141, 5.5], [-4.145, 6.213, 7.087], [-0.002, 2.07, 7.087], [-0.002, 6.213, 7.087], [-4.146, 4.142, 8.278], [4.141, 4.142, 8.278], [-0.002, 4.142, 8.278], [-2.074, 6.214, 8.278], [2.07, 2.07, 8.278], [-2.074, 2.07, 8.278], [-2.074, 4.142, 9.472], [-6.217, 4.142, 9.472], [2.07, 4.142, 9.472], [-4.143, 6.215, 10.97], [0.0, 2.072, 10.97], [-4.143, 2.072, 10.97], [-2.076, 4.145, 13.08], [-6.222, 4.149, 13.082], [2.069, 4.144, 13.082], [-4.15, 6.22, 14.548], [-0.006, 2.076, 14.55], [-0.007, 6.22, 14.543], [-4.147, 4.148, 15.776], [4.14, 4.149, 15.787], [-0.003, 4.15, 15.777], [-2.076, 6.22, 15.774], [2.068, 2.076, 15.786], [-2.076, 2.075, 15.777], [-2.078, 4.15, 16.947], [-6.218, 4.147, 16.949], [2.065, 4.151, 16.949], [-4.133, 6.202, 18.527], [-0.021, 2.095, 18.537], [-0.015, 6.222, 18.53], [-1.12, 5.306, 21.082], [-4.239, 8.41, 21.118], [0.935, 7.362, 21.089], [-2.169, 10.477, 21.118], [1.472, 4.766, 21.12], [-1.659, 7.896, 21.115], [3.525, 6.859, 21.058], [0.426, 9.96, 21.045], [0.41, 3.739, 23.189], [-2.697, 6.843, 23.182], [2.498, 5.83, 23.189], [-0.603, 8.934, 23.182], [-0.1, 6.337, 23.185], [-3.198, 9.437, 23.192], [1.977, 8.412, 23.15], [-5.284, 7.38, 23.187], [-1.129, 5.297, 25.288], [-4.236, 8.404, 25.288], [0.943, 7.369, 25.288], [-2.164, 10.476, 25.288], [1.461, 4.779, 25.288], [-1.647, 7.886, 25.288], [3.533, 6.851, 25.288], [0.425, 9.958, 25.288], [0.425, 3.743, 27.385], [-2.682, 6.851, 27.385], [2.497, 5.815, 27.385], [-0.611, 8.922, 27.385], [-0.093, 6.333, 27.385], [-3.2, 9.44, 27.385], [1.979, 8.404, 27.385], [-5.272, 7.368, 27.385]]}, "structure_relaxed_by_DFT": {"cell_angstrom": [[4.143, 4.143, 0.0], [-8.287, 4.143, 0.0], [0.0, 0.0, 32.885]], "elements": ["Br", "Br", "Br", "La", "La", "La", "O", "O", "O", "O", "O", "O", "La", "La", "La", "Br", "Br", "Br", "Br", "Br", "Br", "La", "La", "La", "O", "O", "O", "O", "O", "O", "La", "La", "La", "Br", "Br", "Br", "Pd", "Pd", "Pd", "Pd", "Cu", "Cu", "Cu", "Cu", "Pd", "Pd", "Pd", "Pd", "Cu", "Cu", "Cu", "Cu", "Pd", "Pd", "Pd", "Pd", "Cu", "Cu", "Cu", "Cu", "Pd", "Pd", "Pd", "Pd", "Cu", "Cu", "Cu", "Cu"], "positions_angstrom": [[-2.073, 4.141, 5.5], [-6.217, 4.141, 5.5], [2.07, 4.141, 5.5], [-4.145, 6.213, 7.087], [-0.002, 2.07, 7.087], [-0.002, 6.213, 7.087], [-4.146, 4.142, 8.278], [4.141, 4.142, 8.278], [-0.002, 4.142, 8.278], [-2.074, 6.214, 8.278], [2.07, 2.07, 8.278], [-2.074, 2.07, 8.278], [-2.074, 4.142, 9.472], [-6.217, 4.142, 9.472], [2.07, 4.142, 9.472], [-4.143, 6.215, 10.97], [0.0, 2.072, 10.97], [-4.143, 2.072, 10.97], [-2.072, 4.144, 13.098], [-6.216, 4.144, 13.098], [2.07, 4.145, 13.099], [-4.144, 6.215, 14.605], [-0.004, 2.074, 14.607], [-0.001, 6.216, 14.607], [-4.144, 4.143, 15.808], [4.141, 4.145, 15.803], [-0.003, 4.146, 15.812], [-2.072, 6.215, 15.808], [2.069, 2.073, 15.803], [-2.076, 2.074, 15.812], [-2.074, 4.145, 17.013], [-6.217, 4.144, 16.999], [2.069, 4.144, 17.002], [-4.15, 6.221, 18.494], [0.005, 2.065, 18.511], [-0.007, 6.222, 18.538], [-1.126, 5.301, 21.017], [-4.238, 8.406, 21.054], [0.94, 7.364, 21.02], [-2.166, 10.476, 21.053], [1.472, 4.764, 21.079], [-1.657, 7.896, 21.079], [3.53, 6.856, 21.035], [0.424, 9.958, 21.029], [0.411, 3.742, 23.129], [-2.693, 6.843, 23.126], [2.497, 5.828, 23.128], [-0.604, 8.932, 23.126], [-0.1, 6.337, 23.11], [-3.196, 9.435, 23.12], [1.976, 8.408, 23.08], [-5.285, 7.381, 23.116], [-1.13, 5.297, 25.202], [-4.238, 8.405, 25.202], [0.942, 7.369, 25.202], [-2.166, 10.476, 25.202], [1.46, 4.779, 25.202], [-1.648, 7.887, 25.202], [3.531, 6.851, 25.202], [0.424, 9.958, 25.202], [0.424, 3.743, 27.3], [-2.684, 6.851, 27.3], [2.496, 5.815, 27.3], [-0.612, 8.923, 27.3], [-0.094, 6.333, 27.3], [-3.202, 9.44, 27.3], [1.978, 8.405, 27.3], [-5.273, 7.369, 27.3]]}, "notes_on_the_results": {"warnings": ["The ceramic itself would cleave for less than the work of adhesion, at 0.47 J/m²."]}, "run_times": ["search of a film's placings with PET-MAD (68 atoms): 36 s on 16 vCPUs (AMD EPYC).", "r²SCAN+rVV10 relaxation of a slab, 5 runs (32 to 68 atoms): 21 to 178 s each on 16 vCPUs (AMD EPYC, Intel Xeon).", "r²SCAN+rVV10 levels of a slab (68 atoms): 108 s on 16 vCPUs (Intel Xeon)."]}